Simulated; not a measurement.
{"formula": "LaYO2(O2)", "space_group": "Cm", "property": "large polarons", "method": {"name": "r²SCAN, by Fröhlich's model and Feynman's solution of it, from the band masses, the Born charges and the vibrations at Γ", "program": "dft", "known_error": "In our tests on six simple semiconductors and halides, the electrons' coupling lay within 20% of the value that follows from measurements in five (listed by Devreese, arXiv:cond-mat/0004497) and was half of it in CuCl (whose measured phonon we took from memory), and holes, edges of d or f bands and compounds of Pb, Bi or Po weren't tested."}, "notes": ["Masses are in electron masses, at the polar phonons' energy from each band edge, and α is the Fröhlich coupling. The model leaves out short-range forces, which can trap a carrier whatever its α.", "Here k is in the reciprocal vectors of the cell that is given.", "The remaining notes are on the crystal's structure and ground state.", "The gap in r²SCAN is typically 20 to 30% too narrow, by our tests."], "structure": {"cell": {"a": 6.66, "b": 3.981, "c": 6.462, "beta": 98.01}, "sites": [["La", "2a", 0, 0, 0], ["Y", "2a", 0.398, 0, 0.4614], ["O", "2a", 0.0522, 0, 0.387], ["O", "2a", 0.3546, 0, 0.1062], ["O", "2a", 0.624, 0, 0.7869], ["O", "2a", 0.7826, 0, 0.6462]], "relaxed_in": "r²SCAN", "starting_structure": "a calculated one from the Alexandria database"}, "values": {"electron_frohlich_coupling": 3.56, "electron_polaron_binding_meV": 235, "electron_polaron_mass_m_e": null, "hole_frohlich_coupling": 4.13, "hole_polaron_binding_meV": 272, "hole_polaron_mass_m_e": null, "mean_longitudinal_polar_phonon_meV": 62}, "ground_state": {"method": "r²SCAN", "program": "dft", "energy_above_hull_meV_per_atom": 28, "magnetic_order": "none"}, "notes_on_the_results": {"notes": ["ε∞ is 4.04 and ε₀ is 14.3, and 1/ε∞ − 1/ε₀, as a mean over directions, is 0.178. The longitudinal polar modes that screen most lie between 41 and 69 meV.", "Electrons, at a point near k = (0.16, 0, −0.35): the conductivity mass is 1.5, and α uses ⟨√m⟩² = 1.8. Summed over the polar modes, α is 3.56, and with a mean phonon of 63 meV the length √(ħ/2mω) is 5.8 Å. The polaron is bound by 235 meV, and its mass is 4.4. With the band's anisotropy, the coupling adds to the polaron's mass, to first order, as α = 4.67 would in a round band. By direction and band, the masses run from about 0.74 to 19 or more, so one mass stands for them only roughly. So heavy a carrier, with so short a length, may really be a small polaron, which this model doesn't describe. The band is no ellipsoid, and by a rough estimate its warping could change the polaron's mass by over a fifth. So the polaron's mass counts as no value.", "Holes, at the zone-boundary point k = (0.5, 0.5, −0.5): the conductivity mass is 2.1, and α uses ⟨√m⟩² = 2.5. Summed over the polar modes, α is 4.13, and with a mean phonon of 62 meV the length √(ħ/2mω) is 5.0 Å. The polaron is bound by 272 meV, and its mass is 8.3. With the band's anisotropy, the coupling adds to the polaron's mass, to first order, as α = 5.75 would in a round band. By direction and band, the masses run from about 0.72 to 9.5 or more, so one mass stands for them only roughly. The polaron's mass counts as no value, since at so strong a coupling it rises steeply with any error in α, and the carrier may trap itself. Another valley at the zone-boundary point k = (1, 0, −0.5), 0.06 eV further from the gap, is left out.", "Each band within 0.12 eV of an edge is calculated out to 0.4 Å⁻¹ from it, and interpolated smoothly between the calculated directions. The conductivity mass is from the carriers' mean squared speed in those bands, by Boltzmann's weights. Their kT is set to two fifths of the phonons' energy, so that a parabolic band's current would be carried at that energy.", "For the coupling and the range of masses, a band is taken as a parabola in each direction, which understates α and the polaron's mass where it flattens further out. Where it doesn't reach the phonons' energy, the parabola is fitted where it comes nearest to that, and is rough. In the coupling, a split-off band counts by its Boltzmann factor at 300 K, or is left out if it's over 0.04 eV away and flat in some direction. A polaron's mass is the conductivity mass times the factor that Feynman's whole solution gives for the ellipsoid that best fits its band."]}, "run_times": {"this_property": ["r²SCAN DFPT Γ-point phonons, permittivity and Born charges with their ground state (6 atoms, 108 k-points, further k-points of its own for the field's response): 40 s on 4 vCPUs (Intel Xeon Platinum 8259CL).", "r²SCAN single point with band energies, 9 runs (6 atoms, 108 k-points): from 8 s (bands at 15 k-points) to 77 s (bands at 197 k-points) on 4 vCPUs, summing to 2.6 min.", "Together these used 13 vCPU-minutes."]}}